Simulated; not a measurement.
{"step": "Si2H6* → 2 SiH3*", "covered_by": "CH3*, 6 in the cell, or 3.8 a nm²", "face": "PtSi(011)", "about": "Part of a network of reactions for the thermal atomic layer deposition of PtSi on itself. The slab was cut from the crystal at rev-vdW-DF2's lattice (a = 5.657, b = 3.626, c = 5.967 Å), and is 8.2 Å thick, with its lowest 50% of atoms held and Si outermost. In rev-vdW-DF2 it had the lowest surface energy of 37 endings of 9 low-index faces that aren't polar, each in its smallest cell, at chemical potentials midway between those of the film's equilibria with its two neighbouring solids. In rev-vdW-DF2's tests of this slab with Cl, CO and an adatom, a finer k-mesh than the energies' moved an energy of adsorption by up to 0.02 eV (1.4%), and more held layers by 0.11 eV (9.7%), where the percentages are of those energies' mean size.", "method": "Plane-wave PAW DFT in our DFT code. rev-vdW-DF2 made the structures and vibrations, from starts that learned potentials proposed, and r²SCAN+rVV10, optB88-vdW and RPBE are single points on those structures. optB88-vdW is close kin to rev-vdW-DF2, so their agreement shows little. RPBE has no dispersion, so it binds large fragments too weakly, to the slab and to each other. A star marks what is adsorbed. Energies are electronic, with no zero-point energy unless they say so. PET-MAD ran with D3 dispersion. The slab is Pt48Si48, with its lowest 48 atoms held, in a cell of 1.58 nm² by 25 Å, with a dipole correction. Its k-mesh is 2×2 shifted for structures and 2×2 shifted for energies, which are extrapolated from a Gaussian smearing of 0.2 eV. Each energy had a search for lower electronic states. rev-vdW-DF2's also tested for a magnet, and the other methods have spin only where it found one. In a bond or a structure the slab's atoms are marked (s) and the layer's (l), and z is from the slab's highest atom under the layer alone. Atoms count as bonded within 1.22 times the sum of their covalent radii plus 0.1 Å, and hollows of different stacking aren't told apart. Wavenumbers are with the slab held still, so by the reduced mass the stretch of a bond to one of its atoms is too low, by up to about half where that atom is much the lighter. The layer is held still too, so the stretch of a heavy atom's bond to one of its light atoms can be several times too low. The layer's copies are spectators, and whatever the equation names is added to them. Every structure has that same count, which stay whole on the slab but are arranged anew, and its energy is taken against the layer alone, as its own search arranged it, which needn't be the lowest way. What is added can squeeze the spectators into the rest of a small cell, which can cost more than on a wide face at this coverage. Only a metal atom that is added, bare or in a complex, may bond to spectators, and not if one of its ligands is their like. Any other bond to one counts as another species, and so as another step. Whether such a layer would form, or last at a process's temperature, isn't tested here. Each reactant and product is at its lowest found, in a cell of its own with the whole layer. But Si2H6* was sought by landing the free molecule, so a lower form may lie behind a barrier. A path may pass through such a form, and the values still count from the given one.", "the_layer_alone_in_rev-vdW-DF2": {"copies_by_their_bonds": {"C to 1 Si": 6}}, "search": "The learned potential PET-MAD began 18 scans and 40 guesses with the bonds half made, tried tops in 112 further arrangements of the spectators, and refined the lowest. DFT tried 3 of its lowest paths, and a lower one may exist. Moves between sites, of the spectators too, are taken to be faster than the step.", "known_errors": ["Against 15 barriers of small molecules on Ru, Rh, Ir and NiAl, derived from measurements (three are those of functionals that match molecular beams, one of them RPBE), the mean absolute error was 0.41 eV (46% of the mean size) in rev-vdW-DF2, 0.50 (55%) in r²SCAN+rVV10, 0.35 (39%) in optB88-vdW and 0.16 (18%) in RPBE. On average rev-vdW-DF2 put the 7 from the gas 0.56 eV (77%) too low, the 5 splittings on the surface 0.29 eV (31%) too low and the 3 recombinations 0.28 eV (22%) too high. In rev-vdW-DF2, 29 differences between them of over 0.2 eV (0.87 on average) were 58% off, and 86% had the right sign. So rev-vdW-DF2 missed our pass mark (0.2 eV and 25%, with differences under 50% off and 85% right in sign). RPBE met it. Trends between faces are barely tested. No measured case had a halogen, a precursor or a large ligand, or was on Mo or a silicide.", "That check is of clean faces. Among spectators only two values were checked, water's binding among O on Ru and CO's barrier to burning among O on Rh (with 0.44 of a layer, against the measured 0.5), and the mean absolute error was 0.18 eV (20% of the mean size) in rev-vdW-DF2, 0.33 (37%) in r²SCAN+rVV10, 0.18 (21%) in optB88-vdW and 0.27 (30%) in RPBE. These are too few for a pass.", "A lower arrangement may exist. A fragment that is no step's reactant has seldom had such a start.", "Of 161 random states and tops on covered faces, a search twice as long from another seed found one lower by over 0.1 eV for 29 (18%), by 1.12 eV at most, and only a higher one for 25. It found one for 1 of the 2 that had none.", "In 14 random cases with no spin in the narrower cells, VASP's r²SCAN+rVV10 gave the saddles' heights over their two ends within 0.008 eV of this program's on average (1.0% of their mean size), and 0.04 eV at worst."], "outcome": "The top is a saddle that was converged on DFT's forces, with a negative curvature along its mode. DFT relaxations from its two sides gave the structures before and after it. Those could stop at 0.05 eV/Å, so either may be a shelf and no true minimum.", "top_above_the_reactants_eV": {"covered": {"rev-vdW-DF2": 0.66, "r²SCAN+rVV10": 0.61, "optB88-vdW": 0.77, "RPBE": 0.92, "range": "0.31 eV, 42% of their mean size (0.16 eV without RPBE)"}, "clean": {"rev-vdW-DF2": 0.55, "r²SCAN+rVV10": 0.48, "optB88-vdW": 0.64, "RPBE": 0.73}}, "top_above_the_free_molecule_eV": {"covered": {"rev-vdW-DF2": 0.23, "r²SCAN+rVV10": 0.15, "optB88-vdW": 0.22, "RPBE": 1.16, "range": "1.01 eV, 230% of their mean size (0.08 eV without RPBE)", "signs": "agree"}, "clean": {"rev-vdW-DF2": 0.2, "r²SCAN+rVV10": 0.11, "optB88-vdW": 0.2, "RPBE": 0.95}}, "top_above_the_products_eV": {"covered": {"rev-vdW-DF2": 2.07, "r²SCAN+rVV10": 2.26, "optB88-vdW": 2.11, "RPBE": 2.18, "range": "0.19 eV, 9% of their mean size (0.19 eV without RPBE)"}, "clean": {"rev-vdW-DF2": 2.11, "r²SCAN+rVV10": 2.33, "optB88-vdW": 2.14, "RPBE": 2.26}}, "reaction_energy_eV": {"covered": {"rev-vdW-DF2": -1.41, "r²SCAN+rVV10": -1.66, "optB88-vdW": -1.34, "RPBE": -1.27, "range": "0.39 eV, 27% of their mean size (0.32 eV without RPBE)", "signs": "agree"}, "clean": {"rev-vdW-DF2": -1.56, "r²SCAN+rVV10": -1.85, "optB88-vdW": -1.5, "RPBE": -1.53}}, "rise_of_the_top_from_the_clean_face_eV": {"rev-vdW-DF2": 0.03, "r²SCAN+rVV10": 0.04, "optB88-vdW": 0.02, "RPBE": 0.21, "range": "0.19 eV, of values near zero (0.02 eV without RPBE)", "signs": "too near zero to tell"}, "rates": {"about": "By transition-state theory, at kT/h over the highest in free energy of the top and the two sides, with no tunnelling, diffusion or count of equivalent paths. Where two fragments meet, a constant is per site, and is to be multiplied by both coverages. The adsorbate's atoms vibrate harmonically on a rigid slab, with imaginary modes and those under 50 cm⁻¹ raised to that, which understates the entropy of what is loosely bound. They leave out the layer's own vibrations and the entropy of its arrangements.", "°C": [200, 300, 400], "forward": {"rev-vdW-DF2_zero_point_change_to_the_top_eV": -0.06, "rev-vdW-DF2_prefactor_over_the_top_at_300_°C_per_s": "4.6e+11", "log10_rate_constant_per_s": {"rev-vdW-DF2": [5.2, 6.4, 7.2], "r²SCAN+rVV10": [5.8, 6.9, 7.6], "optB88-vdW": [4.1, 5.4, 6.3], "RPBE": [2.5, 4.1, 5.3], "range": [3.3, 2.8, 2.3], "range_without_RPBE": [1.7, 1.5, 1.3]}}, "backward": {"rev-vdW-DF2_zero_point_change_to_the_top_eV": -0.06, "rev-vdW-DF2_prefactor_over_the_top_at_300_°C_per_s": "2.6e+12", "log10_rate_constant_per_s": {"rev-vdW-DF2": [-9.0, -5.2, -2.6], "r²SCAN+rVV10": [-11.1, -7.0, -4.0], "optB88-vdW": [-9.4, -5.6, -2.9], "RPBE": [-10.3, -6.3, -3.5], "range": [2.1, 1.8, 1.4], "range_without_RPBE": [2.1, 1.8, 1.4]}}, "from_the_gas": {"about": "Of an ideal gas that is trapped at every collision, and then either leaves or takes this step, on 15 sites a nm². It assumes a free way to where the path begins, which may be a ready hole in the layer, so the real chance may be orders of magnitude lower.", "collisions_per_site_and_s_at_10_Pa": [10000.0, 9300.0, 8600.0], "log10_chance_per_collision_if_the_way_in_is_free": {"rev-vdW-DF2": [-5.7, -5.2, -4.8], "r²SCAN+rVV10": [-4.9, -4.5, -4.2], "optB88-vdW": [-5.7, -5.1, -4.8], "RPBE": [-15.7, -13.4, -11.8], "range": [10.8, 8.9, 7.6], "range_without_RPBE": [0.8, 0.7, 0.6]}}}, "in_rev-vdW-DF2": {"apart": {"Si2H6*": "it lies clear of the slab", "SiH3*": "Si to 1 Si"}, "along_the_path": {"before": {"eV_against_the_top_on_the_structures_mesh": -0.56, "parting_Si1–Si5_Å": 2.35, "bonded": "it lies clear of the slab"}, "top": {"eV_against_the_top_on_the_structures_mesh": 0.0, "parting_Si1–Si5_Å": 2.56, "bonded": "Si to 1 Si"}, "after": {"eV_against_the_top_on_the_structures_mesh": -1.44, "parting_Si1–Si5_Å": 3.79, "bonded": "Si to 1 Si; Si to 1 Pt"}}, "at_the_top": {"bonds_to_the_slab_Å": {"Si1–Si(s)": [2.46]}, "own_bonds_Å": {"Si1–H2": 1.55, "Si1–H3": 1.51, "Si1–H4": 1.51, "Si1–Si5": 2.56, "Si5–H6": 1.49, "Si5–H7": 1.5, "Si5–H8": 1.49}, "bader_charge_e": -0.03, "bader_charges_e": {"Si1": 1.84, "H2": -0.57, "H3": -0.64, "H4": -0.63, "Si5": 1.91, "H6": -0.65, "H7": -0.64, "H8": -0.65}, "work_function_eV": {"the_layer_alone": 4.23, "with_it": 4.35}, "wavenumbers_cm-1": "152i 45 65 108 129 181 250 278 337 361 498 526 751 800 843 891 902 921 1720 2050 2078 2098 2137 2163", "to_the_nearest_spectators_Å": ["H8–H(l) 2.20", "Si5–H(l) 3.18", "H2–C(l) 3.62"], "structure_Å": "Si1 0.00 0.00 2.04; H2 -0.98 0.90 1.25; H3 0.64 1.01 2.95; H4 -0.91 -0.93 2.80; Si5 1.86 -1.61 2.74; H6 1.59 -3.03 2.38; H7 1.66 -1.42 4.22; H8 3.28 -1.26 2.41; Si(s) 1.04 -0.68 -0.08; H(l) 4.95 -2.64 2.04; H(l) 3.02 1.33 2.35; C(l) -4.16 2.54 1.81"}}, "notes": ["In RPBE the reactant lies above the free molecule at this structure, so barriers and rates from that state mean little there."], "run_times": ["a search for a fragment's layers with the learned potential PET-MAD (176 atoms): 6,573 s on 16 vCPUs (AMD EPYC).", "anneals by molecular dynamics, and relaxations with a learned potential, and not DFT (120 atoms): 118 s on one shared H100.", "relaxations with a learned potential, and not DFT (120 atoms): 1 s on one shared H100.", "rev-vdW-DF2 relaxation of a slab in our DFT code, 4 runs (120 atoms): 216 to 423 s each on 16 vCPUs (AMD EPYC).", "rev-vdW-DF2 single point on a slab in our DFT code, with a search for lower electronic states, 3 runs (120 to 128 atoms): 105 to 474 s each on 16 vCPUs (AMD EPYC, Intel Xeon).", "a search for a fragment's poses with the learned potential PET-MAD (104 atoms): 205 s on 16 vCPUs (AMD EPYC).", "a search for a step's saddles with the learned potential PET-MAD, 2 runs (104 to 128 atoms): 1,888 to 2,832 s each on 16 vCPUs (AMD EPYC).", "a search for a fragment's poses among spectators with the learned potential PET-MAD (128 atoms): 637 s on 16 vCPUs (Intel Xeon).", "rev-vdW-DF2 search for a saddle and its ends in our DFT code, with the learned potential PET-MAD choosing the steps (128 atoms): 1,526 s on 16 vCPUs (AMD EPYC).", "r²SCAN+rVV10 single point on a slab in our DFT code, with a search for lower electronic states, 2 runs (120 to 128 atoms): 239 to 270 s each on 16 vCPUs (AMD EPYC, Intel Xeon).", "optB88-vdW single point on a slab in our DFT code, with a search for lower electronic states, 2 runs (120 to 128 atoms): 70 to 96 s each on 16 vCPUs (AMD EPYC, Intel Xeon).", "RPBE single point on a slab in our DFT code, with a search for lower electronic states, 2 runs (120 to 128 atoms): 45 to 103 s each on 16 vCPUs (AMD EPYC, Intel Xeon).", "rev-vdW-DF2 force constants of an adsorbate by finite differences in our DFT code, 2 runs (128 atoms): 673 to 791 s each on 16 vCPUs (Intel Xeon)."]}